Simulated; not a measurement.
{"formula": "Cs3KMn2Cl8", "space_group": "P-3m1", "property": "electric field gradients and quadrupole couplings", "method": {"name": "r²SCAN+U+rVV10 (U = 1.7 eV on Mn)", "program": "dft", "known_error": "In our tests on 74 crystals, none a known magnet or with a U, 83 quadrupole couplings lay typically 10% from the measured ones, but small ones can be far off, and in four salts with nearly degenerate d orbitals Fe's Mössbauer splittings were mostly 1.6 to 3 times too large."}, "notes": ["The gradients are for atoms at rest. Vzz is the tensor's principal value of largest size. A coupling is the size of eQVzz/h, for the isotope's tabulated quadrupole moment Q (Stone, IAEA, INDC(NDS)-0833, 2021). A site's number counts its element's sites in the structure's order.", "The gradients are those of the magnetic state, whose order, uneven filling of the orbitals or slight distortion can give a site a gradient or an asymmetry that the structure's symmetry forbids. Where it makes a site's atoms differ, the largest is given. An NQR line leaves out the hyperfine field of that order, which would split it.", "The remaining notes are on the crystal's structure and ground state.", "In our tests on five chlorides and bromides, the gap in r²SCAN with a U was up to 1.5 eV too narrow.", "r²SCAN+U+rVV10 can choose the wrong magnetic order, or give one to a crystal that really has none."], "caution": "The crystal's structure or ground state is in some doubt; see the notes after the results.", "structure": {"cell": {"a": 7.47, "c": 9.747}, "sites": [["Cs", "1a", 0, 0, 0], ["Cs", "2d", "1/3", "2/3", 0.3821], ["K", "1b", 0, 0, 0.5], ["Mn", "2d", "1/3", "2/3", 0.8093], ["Cl", "2d", "1/3", "2/3", 0.0458], ["Cl", "6i", 0.1698, 0.8302, 0.6998]], "relaxed_in": "r²SCAN+U+rVV10 (U = 1.7 eV on Mn)", "starting_structure": "a calculated one from the Alexandria database"}, "values": {"sites": {"Cs1": {"Vzz_1e21_V_per_m2": -5.7, "asymmetry": 0.0, "isotope": "133Cs", "quadrupole_coupling_size_MHz": 0.473, "highest_NQR_line_MHz": 0.101}, "Cs2": {"Vzz_1e21_V_per_m2": -5.15, "asymmetry": 0.0, "isotope": "133Cs", "quadrupole_coupling_size_MHz": 0.427, "highest_NQR_line_MHz": 0.091}, "K": {"Vzz_1e21_V_per_m2": -1.63, "asymmetry": 0.0, "isotope": "39K", "quadrupole_coupling_size_MHz": 2.38, "highest_NQR_line_MHz": 1.19}, "Mn": {"Vzz_1e21_V_per_m2": -3.58, "asymmetry": 0.0, "isotope": "55Mn", "quadrupole_coupling_size_MHz": 28.5, "highest_NQR_line_MHz": 8.56}, "Cl1": {"Vzz_1e21_V_per_m2": 6.88, "asymmetry": 0.0, "Vzz_axis": "along c (towards a neighbouring Mn)", "isotope": "35Cl", "quadrupole_coupling_size_MHz": 13.6, "highest_NQR_line_MHz": 6.79}, "Cl2": {"Vzz_1e21_V_per_m2": 5.21, "asymmetry": 0.05, "Vzz_axis": "towards a neighbouring Mn", "isotope": "35Cl", "quadrupole_coupling_size_MHz": 10.3, "highest_NQR_line_MHz": 5.15}}}, "ground_state": {"method": "r²SCAN+U+rVV10", "program": "dft", "energy_above_hull_meV_per_atom": 66, "magnetic_order": "antiferromagnetic", "kind_of_order_is_decided_in_this_method": false}, "notes_on_the_results": {"notes": ["By Löwdin's projections, Cl1's p orbital along the axis of Vzz holds 1.78 electrons, and the two across it 1.92 each on average; Cl2's p orbital along the axis of Vzz holds 1.84 electrons, and the two across it 1.89 each on average. These counts move charge from anions to cations, so they compare only between sites with like neighbours, and to about 0.03 electron. In our tests an imbalance of under 0.2 electron followed the gradient poorly.", "The remaining notes are on the crystal's structure and ground state.", "The magnetic order is undecided, since the lowest states are too close to rank with confidence.", "The gap depends on the order: in r²SCAN+U+rVV10 and on the same k-points, another state, with a net moment of 10.0 μB per formula unit, has a gap that is 0.06 eV narrower."]}, "run_times": {"this_property": ["r²SCAN+U+rVV10 single point with electric field gradients (14 atoms, 100 k-points, spin-polarised): 42 s on 16 vCPUs (Intel Xeon).", "r²SCAN+U+rVV10 single point (14 atoms, 100 k-points, spin-polarised): 22 s on 16 vCPUs (AMD EPYC).", "Together these used 17 vCPU-minutes."]}}